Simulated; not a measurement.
{"formula": "Tl3Cr2SbSe6", "space_group": "C2/m", "property": "band gap", "method": {"name": "HSE06, without phonons or spin–orbit coupling", "program": "dft", "known_error": "In our tests on 44 magnetic insulators of 3d metals, HSE06 missed the measured gap, mostly an edge of absorption, by 0.7 eV on average, and was usually too wide."}, "notes": ["The least direct gap is taken within one spin.", "Spin–orbit coupling, which is left out, may narrow or close this gap.", "In our tests on 202 insulators with thallium, it took 0.15 eV off the gap in the median, and up to 1.0.", "HSE06's band edges were sought on its k-mesh, at points where the ground state's bands lie at or near their edges, and where its own levels pointed to a narrower gap. So a place that symmetry doesn't fix is usually taken from those bands, and is only rough.", "HSE06 can open a false gap in a magnetic chalcogenide, pnictide or intermetallic compound of V, Cr, Fe, Co or Ni that is really a metal, or make a real gap far too wide: in one of our tests three times the measured one.", "HSE06 with spin–orbit coupling isn't set up here for magnets.", "Coordinates of k are in the reciprocal axes of the conventional cell.", "The remaining notes are on the crystal's structure and ground state.", "Without a U, r²SCAN+rVV10 can turn an insulating sulfide or selenide with moments into a metal, as r²SCAN did GaV₄S₈ in our tests, though most such metals had no gap in HSE06 either.", "r²SCAN+rVV10 can give a metal moments that are too large, or that the real one lacks, and can choose the wrong order."], "values": {"band_gap_eV": 0.09, "gap_type": "indirect", "valence_top_at": "near k = (0, 0.75, 0)", "conduction_bottom_at": "zone-boundary point k = (0, 1, 0.5)", "least_direct_gap_eV": 0.25, "least_direct_gap_at": "zone-boundary point k = (0, 1, 0)", "band_gap_with_spin_orbit_eV": null}, "structure": {"cell": {"a": 6.713, "b": 11.589, "c": 7.929, "beta": 106.4}, "sites": [["Tl", "2a", 0, 0, 0], ["Tl", "4g", 0, 0.344, 0], ["Cr", "4h", 0, 0.1669, 0.5], ["Sb", "2d", 0, 0.5, 0.5], ["Se", "4i", 0.2011, 0, 0.6845], ["Se", "8j", 0.244, 0.3199, 0.6913]], "relaxed_in": "r²SCAN+rVV10", "starting_structure": "a calculated one from the Alexandria database"}, "ground_state": {"method": "r²SCAN+rVV10", "program": "dft", "energy_above_hull_meV_per_atom": 20, "band_gap_eV": 0.0, "band_gap_with_spin_orbit_eV": 0.0, "magnetic_order": "ferromagnetic"}, "notes_on_the_results": {"notes": ["Both edges belong to the majority spin."]}, "run_times": {"this_property": ["HSE06 single point with band energies, 4 runs (12 atoms, 48 k-points, spin-polarised): from 71 s (bands at 5 k-points) to 2.0 min (bands at 10 k-points) on 16 vCPUs (Intel Xeon), summing to 6.5 min.", "PBEsol+U single point, 6 runs (12 atoms, 12 k-points, spin-polarised): 9 to 22 s each on 4 vCPUs (Intel Xeon), summing to 91 s.", "PBEsol+U search for the lowest filling of the orbitals (12 atoms, 12 k-points, spin-polarised, light settings): 3.7 min on 4 vCPUs (Intel Xeon).", "Together these used 2.1 vCPU-hours."]}}